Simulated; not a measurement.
{"formula": "Sc2RhCu", "space_group": "Pmma", "property": "relaxed structure and formation energy", "method": {"name": "r²SCAN", "program": "dft", "known_error": "On alloys and other crystals with few anions or none in our tests, it missed measured formation enthalpies by 0.05 eV per atom and volumes by 1.5% on average. Its competing phases and elements may have used any of our builds. Put on one zero, their energies agreed within 0.13 meV per atom in nine of ten, but about one magnetic run in fifty ended in another state."}, "notes": ["A learned potential took the relaxation's first steps, and DFT finished it. No distortion of lower symmetry was looked for, except any that an order of spins or orbitals brings, so the crystal may be unstable against one.", "The hull is built from a list of measured and predicted phases of these elements, in the same method. Most of those were relaxed by a learned potential and then loosely by DFT, which in a few left the potential's cell as it was.", "In our tests the cohesive energies of 22 transition metals missed by 0.4 eV per atom on average, and a compound carries its elements' errors in proportion.", "The states at the Fermi level are averaged over about 0.1 eV.", "A label such as Sc1 counts that element's sites, in the structure's order.", "The formation energy is relative to hcp Sc (ferromagnetic in r²SCAN, unlike the real metal; the moments lower that metal by about 40 meV per Sc atom), fcc Rh and fcc Cu."], "caution": "Some of these results are doubtful; see the notes after them.", "structure": {"cell": {"a": 4.564, "b": 3.198, "c": 9.197}, "sites": [["Sc", "2e", 0.25, 0, 0.121], ["Sc", "2e", 0.25, 0, 0.6258], ["Rh", "2f", 0.25, 0.5, 0.8719], ["Cu", "2f", 0.25, 0.5, 0.3644]], "relaxed_in": "r²SCAN", "before_relaxation": {"source": "a calculated one from the Alexandria database", "space_group": "Pmma", "cell": {"a": 4.602, "b": 3.231, "c": 9.233}, "sites": [["Sc", "2e", 0.25, 0, 0.121], ["Sc", "2e", 0.25, 0, 0.6267], ["Rh", "2f", 0.25, 0.5, 0.8717], ["Cu", "2f", 0.25, 0.5, 0.367]]}}, "values": {"formation_energy_eV_per_atom": -0.671, "energy_above_hull_meV_per_atom": 1, "cohesive_energy_eV_per_atom": 5.02, "band_gap_eV": 0.0, "states_at_fermi_level_per_eV_per_atom": 0.52, "unenhanced_sommerfeld_coefficient_mJ_per_K2_per_mol_of_atoms": 1.24, "density_g_per_cm3": 6.34, "volume_Å3_per_atom": 16.78, "magnetic_order": "none", "dimensions_of_bonding": 3, "is_polar": false, "nearest_neighbours_Å": {"Sc–Cu": 2.75, "Sc–Rh": 2.77}, "neighbours": {"Sc1": "2 Cu at 2.75 Å, 6 Rh at 2.79 Å and 6 Sc (2 at 3.19, 2 at 3.20 and 2 at 3.26 Å)", "Sc2": "2 Rh at 2.77 Å, 6 Cu (4 at 2.79 and 2 at 2.89 Å) and 6 Sc (2 at 3.20, 2 at 3.25 and 2 at 3.26 Å)", "Rh": "8 Sc (2 at 2.77 and 6 at 2.79 Å), 2 Cu at 3.15 Å and 4 Rh (2 at 3.20 and 2 at 3.28 Å)", "Cu": "8 Sc (2 at 2.75, 4 at 2.79 and 2 at 2.89 Å), 2 Rh at 3.15 Å and 2 Cu at 3.20 Å"}, "lowest_mixture_of_other_formulas": [{"formula": "ScCu", "space_group": "Pm-3m", "share_of_atoms": 0.5, "formation_energy_eV_per_atom": -0.27, "structure_is_from": "the Materials Project"}, {"formula": "ScRh", "space_group": "Pm-3m", "share_of_atoms": 0.5, "formation_energy_eV_per_atom": -1.075, "structure_is_from": "the Materials Project"}], "energy_above_that_mixture_meV_per_atom": 1}, "notes_on_the_results": {"notes": ["Learned potentials relaxed some other structures of this formula and put them higher, and DFT didn't calculate them, so one may still be lower. The nearest is in space group Fm-3m, and is estimated to lie about 15 meV per atom higher.", "The relaxed crystal is itself among the listed phases, one from Alexandria.", "No lower state came from starting with parallel or opposed spins."]}, "run_times": {"relaxation_and_ground_state": ["The learned potential PET-MAD, first guess at the structure, which DFT may not use (8 atoms): 11 s on 4 vCPUs (AMD EPYC).", "r²SCAN single point, 10 runs (8 atoms): from 9 s (240 k-points, light settings) to 29 s (240 k-points, spin-polarised, light settings) on 4 vCPUs (AMD EPYC), summing to 2.8 min.", "r²SCAN single point, 4 runs (16 atoms, spin-polarised, light settings): from 12 s (120 k-points) to 17 s (144 k-points) on 16 vCPUs (AMD EPYC), summing to 58 s.", "r²SCAN relaxation, 2 runs (8 atoms): 10 s (288 k-points, 6 steps) and 12 s (640 k-points, 4 steps) on 16 vCPUs (AMD EPYC).", "r²SCAN single point with band energies (8 atoms, 324 k-points, bands at 294 k-points): 10 s on 16 vCPUs (AMD EPYC).", "Together these used 36 vCPU-minutes."]}}